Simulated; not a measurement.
{"formula": "K2NaVOF5", "space_group": "I4mm", "property": "Bader charges", "method": {"name": "r²SCAN+U (U = 1 eV on V), with Bader's analysis of the density", "program": "our DFT code", "known_error": "In our tests on over 100 crystals, our DFT code's and VASP's mean charges of an element differed by 0.01 e in the median, and by about 0.3 e at most, in perchlorates, where our DFT code's match a calculation with all the electrons."}, "notes": ["A Bader charge is not an oxidation state: in a salt it's usually smaller, and in an alloy it also counts how the atoms share the space.", "Our own script averages the atoms' charges, and gives any maximum of the density on a bond between two like atoms of a non-metal or metalloid to those atoms.", "The remaining notes are on the crystal's structure and ground state.", "In our tests on five chlorides and bromides, the gap in r²SCAN with a U was up to 1.5 eV too narrow. We have tested no fluoride, whose gap may be several eV too narrow.", "r²SCAN+U can choose the wrong magnetic order, or give one to a crystal that really has none.", "A U can give moments to a compound with one d electron that really has none, as it does the metal SrVO₃, and VO₂, whose ions really pair."], "caution": "The crystal's structure or ground state is in some doubt; see the notes after the results.", "values": {"mean_charges_e": {"K": 0.9, "Na": 0.9, "V": 2.28, "O": -1.0, "F": -0.79}, "mean_basin_volumes_Å3": {"K": 18.6, "Na": 7.4, "V": 6.8, "O": 15.7, "F": 14.7}}, "structure": {"cell": {"a": 5.858, "c": 8.193}, "sites": [["K", "4b", 0, 0.5, 0], ["Na", "2a", 0, 0, 0.2477], ["V", "2a", 0, 0, 0.7634], ["O", "2a", 0, 0, 0.9635], ["F", "2a", 0, 0, 0.5171], ["F", "8c", 0.2321, 0.2321, 0.7375]], "relaxed_in": "r²SCAN+U (U = 1 eV on V)", "starting_structure": "a calculated one from the Materials Project"}, "ground_state": {"method": "r²SCAN+U", "program": "our DFT code", "energy_above_hull_meV_per_atom": 0, "magnetic_order": "ferromagnetic", "kind_of_order_is_decided_in_this_method": false}, "notes_on_the_results": {"notes": ["The remaining notes are on the crystal's structure and ground state.", "The magnetic order is undecided, since the lowest states are too close to rank with confidence.", "The gap depends on the order: in r²SCAN+U and on the same k-points, another state, with opposed spins and no net moment, has a gap that is 0.10 eV wider."]}, "run_times": {"this_property": ["Our DFT code, r²SCAN+U single point with Bader charges (10 atoms, 384 k-points, spin-polarised): 25 s on 4 vCPUs (AMD EPYC)."]}}